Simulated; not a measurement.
{"series": "Crystals of Hf2 with 4 ligands bound by 1 N, 2 ligands bound by 1 N to 2 metal atoms", "what_changes": "the ligands, or the crystal's form", "about": "These values are gathered from the members' own records, and the series may have further members that aren't given here. A pair of members is compared in the methods that have both. The methods disagree on it if two put it in opposite orders, each by more than any stated margin, and it's otherwise too close to tell if one is within that margin. Signs are counted likewise. A percentage is null where the mean size is within the margin. Agreement between methods doesn't show that they're right.", "quantities": [{"quantity": "the static energy of sublimation, in kJ/mol", "methods_and_checks": ["Plane-wave PAW DFT in VASP 6.6.1, at 520 eV, without spin–orbit coupling. rev-vdW-DF2 relaxed the crystal, with its cell and in its starting symmetry unless a mode at Γ proved clearly unstable, and the free molecule. r²SCAN-D4, r²SCAN+rVV10 and, in all but the dearest crystals, PBE0-D4 are single points on those structures. The compound is taken to stay this crystal and to evaporate whole: melting, other crystal forms, the loss of a ligand and decomposition weren't calculated, so a value doesn't show that it can be sublimed. In a check against measurements, rev-vdW-DF2 met our marks for enthalpies and temperatures, but missed our mark for changes between like compounds. They're mostly halides, carbonyls, cyclopentadienyls and β-diketonates, with no amide or alkoxide. Some vibrations, single points and gases' shapes were redone after its first scores. On 69 measured crystals the enthalpy's mean error was 13% in rev-vdW-DF2, 13% in r²SCAN-D4, 19% in r²SCAN+rVV10 and 11% in PBE0-D4, with biases of +8%, +3%, +17% and +3%. Part of that is the measurements', as two of one compound differ by 13% on average, in the 39 that have several. In rev-vdW-DF2 the change between 92 like pairs was off by 14 kJ/mol (81% of its mean size), with the right sign in 40 of the 53 changes of 10 kJ/mol or more. On 29, the kelvins at which a measured pressure is reached were off by 8%, 12%, 8% and 12%, in that order of methods, and the pressures by a mean 1.0, 1.6, 1.0 and 1.7 powers of ten. For the 16 metal-organics, hypothetical packings included, log10 of the calculated pressure over the measured one averaged +1.2, +1.9, +0.1 and +2.4, and 9 M(acac)3's entropies of sublimation were 12 to 20% too high, which r²SCAN+rVV10's high enthalpies offset. Hypothetical packings were off by 24% in 25 enthalpies and 15% in 6 temperatures, in rev-vdW-DF2. The worst temperature, ZrBr4's, was off by -44%."], "members": [{"member": "Hf2(C6H15NSi)2(NMe2)4 (C6H15NSi is CC(C)(C)[Si](C)(C)[N-2]; NMe2 is C[N-]C) in P2_1/c, COD 4327005", "note": "Free Hf2(C6H15NSi)2(NMe2)4 has 1 mode under 15 cm⁻¹ in size. Unless it's only a group's turning, such a mode swings too far in the harmonic model, and each may overstate the pressure two to four times.", "rev-vdW-DF2": 155.2, "r²SCAN-D4": 136.5, "r²SCAN+rVV10": 162.6, "PBE0-D4": 125.0}, {"member": "Hf2(C6H15NSi)2(NMe2)4 (C6H15NSi is CC[Si]([N-2])(CC)CC; NMe2 is C[N-]C) in P2_1/c, hypothetical, packed as its analogue in COD 4327002", "note": "Free Hf2(C6H15NSi)2(NMe2)4 has 2 modes under 15 cm⁻¹ in size. Unless it's only a group's turning, such a mode swings too far in the harmonic model, and each may overstate the pressure two to four times.", "rev-vdW-DF2": 155.2, "r²SCAN-D4": 135.1, "r²SCAN+rVV10": 159.3, "PBE0-D4": 125.3}], "agreement": {"margin": 2.0, "all methods": {"on_each_member's_sign": {"agree": 2, "disagree": 0}, "on_each_pair's_order": {"agree": 0, "disagree": 0, "too_close_to_tell": 1}}, "r²SCAN-D4 against rev-vdW-DF2": {"on_each_member's_sign": {"agree": 2, "disagree": 0}, "on_each_pair's_order": {"agree": 0, "disagree": 0, "too_close_to_tell": 1}, "mean_difference": -19.4, "mean_absolute_difference_as_percent_of_the_mean_size": 12.5, "mean_absolute_difference_in_changes_between_members_as_percent_of_their_mean_size": null}, "r²SCAN+rVV10 against rev-vdW-DF2": {"on_each_member's_sign": {"agree": 2, "disagree": 0}, "on_each_pair's_order": {"agree": 0, "disagree": 0, "too_close_to_tell": 1}, "mean_difference": 5.75, "mean_absolute_difference_as_percent_of_the_mean_size": 3.7, "mean_absolute_difference_in_changes_between_members_as_percent_of_their_mean_size": null}, "PBE0-D4 against rev-vdW-DF2": {"on_each_member's_sign": {"agree": 2, "disagree": 0}, "on_each_pair's_order": {"agree": 0, "disagree": 0, "too_close_to_tell": 1}, "mean_difference": -30.0, "mean_absolute_difference_as_percent_of_the_mean_size": 19.4, "mean_absolute_difference_in_changes_between_members_as_percent_of_their_mean_size": null}}}, {"quantity": "the temperature at which the crystal's vapour pressure is 133 Pa, in K", "methods_and_checks": ["Plane-wave PAW DFT in VASP 6.6.1, at 520 eV, without spin–orbit coupling. rev-vdW-DF2 relaxed the crystal, with its cell and in its starting symmetry unless a mode at Γ proved clearly unstable, and the free molecule. r²SCAN-D4, r²SCAN+rVV10 and, in all but the dearest crystals, PBE0-D4 are single points on those structures. The compound is taken to stay this crystal and to evaporate whole: melting, other crystal forms, the loss of a ligand and decomposition weren't calculated, so a value doesn't show that it can be sublimed. Every method shares rev-vdW-DF2's harmonic vibrations. The crystal has no thermal expansion or disorder, which overstates the entropy of sublimation and the pressure. The gas is ideal, with one conformer and any mirror image. Above its melting point the real pressure is the liquid's, which is lower. In a check against measurements, rev-vdW-DF2 met our marks for enthalpies and temperatures, but missed our mark for changes between like compounds. They're mostly halides, carbonyls, cyclopentadienyls and β-diketonates, with no amide or alkoxide. Some vibrations, single points and gases' shapes were redone after its first scores. On 69 measured crystals the enthalpy's mean error was 13% in rev-vdW-DF2, 13% in r²SCAN-D4, 19% in r²SCAN+rVV10 and 11% in PBE0-D4, with biases of +8%, +3%, +17% and +3%. Part of that is the measurements', as two of one compound differ by 13% on average, in the 39 that have several. In rev-vdW-DF2 the change between 92 like pairs was off by 14 kJ/mol (81% of its mean size), with the right sign in 40 of the 53 changes of 10 kJ/mol or more. On 29, the kelvins at which a measured pressure is reached were off by 8%, 12%, 8% and 12%, in that order of methods, and the pressures by a mean 1.0, 1.6, 1.0 and 1.7 powers of ten. For the 16 metal-organics, hypothetical packings included, log10 of the calculated pressure over the measured one averaged +1.2, +1.9, +0.1 and +2.4, and 9 M(acac)3's entropies of sublimation were 12 to 20% too high, which r²SCAN+rVV10's high enthalpies offset. Hypothetical packings were off by 24% in 25 enthalpies and 15% in 6 temperatures, in rev-vdW-DF2. The worst temperature, ZrBr4's, was off by -44%."], "members": [{"member": "Hf2(C6H15NSi)2(NMe2)4 (C6H15NSi is CC(C)(C)[Si](C)(C)[N-2]; NMe2 is C[N-]C) in P2_1/c, COD 4327005", "note": "Free Hf2(C6H15NSi)2(NMe2)4 has 1 mode under 15 cm⁻¹ in size. Unless it's only a group's turning, such a mode swings too far in the harmonic model, and each may overstate the pressure two to four times.", "rev-vdW-DF2": 437.0, "r²SCAN-D4": 383.0, "r²SCAN+rVV10": 459.0, "PBE0-D4": 349.0}, {"member": "Hf2(C6H15NSi)2(NMe2)4 (C6H15NSi is CC[Si]([N-2])(CC)CC; NMe2 is C[N-]C) in P2_1/c, hypothetical, packed as its analogue in COD 4327002", "note": "Free Hf2(C6H15NSi)2(NMe2)4 has 2 modes under 15 cm⁻¹ in size. Unless it's only a group's turning, such a mode swings too far in the harmonic model, and each may overstate the pressure two to four times.", "rev-vdW-DF2": 441.0, "r²SCAN-D4": 382.0, "r²SCAN+rVV10": 453.0, "PBE0-D4": 354.0}], "agreement": {"margin": 5.0, "all methods": {"on_each_member's_sign": {"agree": 2, "disagree": 0}, "on_each_pair's_order": {"agree": 0, "disagree": 0, "too_close_to_tell": 1}}, "r²SCAN-D4 against rev-vdW-DF2": {"on_each_member's_sign": {"agree": 2, "disagree": 0}, "on_each_pair's_order": {"agree": 0, "disagree": 0, "too_close_to_tell": 1}, "mean_difference": -56.5, "mean_absolute_difference_as_percent_of_the_mean_size": 12.9, "mean_absolute_difference_in_changes_between_members_as_percent_of_their_mean_size": null}, "r²SCAN+rVV10 against rev-vdW-DF2": {"on_each_member's_sign": {"agree": 2, "disagree": 0}, "on_each_pair's_order": {"agree": 0, "disagree": 0, "too_close_to_tell": 1}, "mean_difference": 17.0, "mean_absolute_difference_as_percent_of_the_mean_size": 3.9, "mean_absolute_difference_in_changes_between_members_as_percent_of_their_mean_size": null}, "PBE0-D4 against rev-vdW-DF2": {"on_each_member's_sign": {"agree": 2, "disagree": 0}, "on_each_pair's_order": {"agree": 0, "disagree": 0, "too_close_to_tell": 1}, "mean_difference": -87.5, "mean_absolute_difference_as_percent_of_the_mean_size": 19.9, "mean_absolute_difference_in_changes_between_members_as_percent_of_their_mean_size": null}}}]}